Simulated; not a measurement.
{"formula": "Sc2Zr4Al3N3", "space_group": "C2/c", "property": "electric field gradients and quadrupole couplings", "method": {"name": "r²SCAN", "program": "dft", "known_error": "In our tests on 74 crystals, 83 quadrupole couplings of various elements lay typically 10% from the measured ones, and within 25% four times in five, though small ones can be far off."}, "notes": ["The gradients are for atoms at rest. Vzz is the tensor's principal value of largest size. A coupling is the size of eQVzz/h, for the isotope's tabulated quadrupole moment Q (Stone, IAEA, INDC(NDS)-0833, 2021). A site's number counts its element's sites in the structure's order."], "caution": "Some of these results are doubtful; see the notes after them.", "structure": {"cell": {"a": 9.741, "b": 5.625, "c": 14.699, "beta": 102.75}, "sites": [["Sc", "8f", 0.054, 0.0826, 0.9145], ["Zr", "8f", 0.1121, 0.4156, 0.0865], ["Zr", "8f", 0.2218, 0.4173, 0.4135], ["Al", "4e", 0, 0.5781, 0.25], ["Al", "8f", 0.1698, 0.0865, 0.2503], ["N", "4c", 0.25, 0.25, 0], ["N", "8f", 0.0829, 0.2486, 0.5]], "relaxed_in": "r²SCAN", "starting_structure": "a calculated one from the Open Quantum Materials Database"}, "values": {"sites": {"Sc": {"Vzz_1e21_V_per_m2": 1.31, "asymmetry": 0.08, "isotope": "45Sc", "quadrupole_coupling_size_MHz": 6.98, "highest_NQR_line_MHz": 1.5}, "Zr1": {"Vzz_1e21_V_per_m2": 3.43, "asymmetry": 0.14, "isotope": "91Zr", "quadrupole_coupling_size_MHz": 14.6, "highest_NQR_line_MHz": 4.37}, "Zr2": {"Vzz_1e21_V_per_m2": 3.45, "asymmetry": 0.11, "isotope": "91Zr", "quadrupole_coupling_size_MHz": 14.7, "highest_NQR_line_MHz": 4.39}, "Al1": {"Vzz_1e21_V_per_m2": -5.22, "asymmetry": 0.08, "Vzz_axis": "at 38° to its shortest bond (to Zr)", "isotope": "27Al", "quadrupole_coupling_size_MHz": 18.5, "highest_NQR_line_MHz": 5.55}, "Al2": {"Vzz_1e21_V_per_m2": -5.27, "asymmetry": 0.08, "Vzz_axis": "at 38° to its shortest bond (to Zr)", "isotope": "27Al", "quadrupole_coupling_size_MHz": 18.7, "highest_NQR_line_MHz": 5.59}, "N1": {"Vzz_1e21_V_per_m2": -0.11, "asymmetry": 0.94, "isotope": "14N", "quadrupole_coupling_size_MHz": 0.053, "highest_NQR_line_MHz": 0.052}, "N2": {"Vzz_1e21_V_per_m2": -0.14, "asymmetry": 0.1, "isotope": "14N", "quadrupole_coupling_size_MHz": 0.067, "highest_NQR_line_MHz": 0.052}}}, "ground_state": {"method": "r²SCAN", "program": "dft", "energy_above_hull_meV_per_atom": 121, "magnetic_order": "none"}, "notes_on_the_results": {"notes": ["By Löwdin's projections, Al1's p orbital along the axis of Vzz holds 1.07 electrons, and the two across it 0.66 each on average; Al2's p orbital along the axis of Vzz holds 1.07 electrons, and the two across it 0.65 each on average. These counts move charge from anions to cations, so they compare only between sites with like neighbours, and to about 0.03 electron. In our tests such counts followed large changes of a gradient, but not always those of about 10%.", "At Sc, Zr1, Zr2, N1 and N2, a coarser mesh of k-points may change the gradient by up to a quarter, or by 0.04 × 10²¹ V/m² where it is small.", "Where the asymmetry is near 1, Vzz's sign and axis say little."]}, "run_times": {"this_property": ["r²SCAN single point with electric field gradients, 2 runs (24 atoms): 22 s (243 k-points) and 52 s (576 k-points) on 16 vCPUs (Intel Xeon).", "r²SCAN single point (24 atoms, 243 k-points): 50 s on 16 vCPUs (Intel Xeon).", "Together these used 33 vCPU-minutes."]}}